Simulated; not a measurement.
{"molecule": "InH2(OMe)", "what": "The cross section and rate for the ionisation of dihydrido(methoxo)indium by electrons, with its polarisability, in the gas", "formula": "CH5InO", "ligands": {"OMe": "methoxo"}, "about": "Each species is calculated as one molecule in vacuum, in its lowest form found. Molecules are chosen to fill series, and some have never been made.", "series": ["The ions of MH2(OMe), in the gas", "The ions of In(OMe)X2, in the gas", "The ions of InH2X, in the gas", "The ions of InHₙ(OMe), in the gas", "The ions of InH₃₋ₙ(OMe)ₙ, in the gas"], "method": {"structure": "The lowest form found of the neutral, a singlet, from starts that the learned potential OrbMol-v2 proposed. It was relaxed in ωB97X-D3(BJ), in PySCF.", "cross_section": "The binary-encounter-Bethe (BEB) model of Kim and Rudd (Phys. Rev. A 50, 3954), a formula with no fitted constant, on the binding and kinetic energies of Hartree–Fock orbitals from PySCF 2.15.1. Those are in def2-TZVP. The level with the largest share (99%) of the orbital that ωB97X-D3(BJ)'s ion lacks is moved to ωB97M-V's vertical ionisation energy, as is any that lies above that, and the others keep Hartree–Fock's energies, which are often too deep. The rates depend strongly on those levels, so they're rougher than the peak. It's the total over all the ions that a collision gives, but leaves out excitation followed by autoionisation. Orbitals of like energies are listed together. Atoms beyond Ne have that basis uncontracted, and SBKJC core potentials, after Huo and Kim (Chem. Phys. Lett. 319, 576). Ionisation from those cores is left out.", "on_G₀W₀'s_levels": "The same sum, on ωB97X-D3(BJ)'s orbitals in that basis, with their binding energies from PySCF's G₀W₀ (density-fitted, by analytic continuation), and with no level moved. Each estimates a band of the photoelectron spectrum, without spin–orbit coupling, though beyond about 20 eV a real band often breaks up into satellites. Levels that DFT puts deeper than 40 eV only keep DFT's energies, and are marked so. A level's make-up is Löwdin's, in the free atoms' orbitals.", "dipole_and_polarisability": "ωB97M-V without its VV10 term, in PySCF, with all electrons in x2c-TZVPPall and diffuse functions. The polarisability is the electronic part alone, from the dipole in small static fields."}, "checks_against_measurements": ["On 13 measured peak cross sections of main-group molecules (etchants, CO2 and halides of Si, Ga, Ge and Sn), BEB on Hartree–Fock's levels is off by a mean of 1.54 Å² (20.6%), and it misses the limits that were set beforehand (20% in values, 50% in their differences, and 85% of those with the right sign). Its mean signed error is -9.8%, and its largest is 3.71 Å². Its differences between related molecules are 38% off, and 10 of the 11 that are clearly not zero have the right sign. On those 13, BEB on G₀W₀'s levels is off by 22.7%, and misses the limits too. On 7 more (alcohols, oxides of nitrogen and C2H2), which are too few to judge, the two are off by 12.5% and 20.6%, or 16.1% and 19.5% with a rough value for SiMe4.", "The rates, and the cross sections away from the peak, aren't checked.", "On 240 measured photoelectron bands up to 20 eV, of 50 small closed-shell molecules with no metal (matched in order), G₀W₀ is off by a mean of 0.24 eV (1.6%) and at most 1.0 eV, which passes the limit of 3% that was set beforehand. On 58 measured first bands of closed shells, many with heavy atoms, G₀W₀ is off by a mean of 0.15 eV (1.3%) and at most 0.5 eV, which passes the limit of 3% that was set beforehand. Radicals' aren't checked.", "On 16 measured polarisabilities (of hydrides, halides, three metallocenes and OsO4), ωB97M-V is off by a mean of 0.31 Å³ (3.6%), which passes the limit of 6% that was set beforehand, as do its trends. It had no case like this one, so this counts as unchecked."], "vertical_ionisation_energy_eV": {"ωB97M-V": 9.57, "PBE0-D3(BJ)": 9.46, "r²SCAN-D4": 9.44, "B2GP-PLYP-D3(BJ)": 9.66, "CCSD(T)": 9.72}, "Hartree–Fock_orbitals_[binding_eV,kinetic_eV,electrons]": [[11.1, 47.6, 2], [11.1, 52.4, 2, "moved to the ionisation energy"], [11.6, 23.3, 2], [13.8, 29.6, 2], [15.6, 40.9, 2], [16.0, 32.9, 2], [16.8, 34.3, 2], [23.9, 45.9, 2], [28.2, 120.5, 10], [35.0, 69.9, 2], [97.6, 89.6, 6], [144.8, 59.7, 2], [306.2, 436.0, 2], [558.0, 794.5, 2]], "BEB_cross_section_Å²": {"10 eV": 0.0443, "12 eV": 0.37, "15 eV": 1.32, "20 eV": 3.24, "30 eV": 5.96, "50 eV": 8.52, "70 eV": 9.21, "100 eV": 9.16, "200 eV": 7.61, "500 eV": 4.69, "1000 eV": 2.92}, "its_peak": {"eV": 81, "Å²": 9.28}, "BEB_rate_coefficient_for_Maxwellian_electrons_m³_per_s": {"kT = 2 eV": {"value": 2.2e-16, "with_the_methods'_highest_and_lowest_ionisation_energies": [2.1e-16, 2.3e-16]}, "kT = 3 eV": {"value": 1.8e-15, "with_the_methods'_highest_and_lowest_ionisation_energies": [1.7e-15, 1.8e-15]}, "kT = 5 eV": {"value": 1.2e-14, "with_the_methods'_highest_and_lowest_ionisation_energies": [1.1e-14, 1.2e-14]}, "kT = 10 eV": {"value": 6.1e-14, "with_the_methods'_highest_and_lowest_ionisation_energies": [6.1e-14, 6.2e-14]}}, "on_G₀W₀'s_levels": {"G₀W₀_levels_[binding_eV,kinetic_eV,electrons,make-up]": [[9.9, 54.5, 2, "73% O 2p"], [10.1, 54.3, 2, "67% O 2p, 21% H 1s"], [11.2, 21.3, 2, "65% H 1s, 25% In 5p"], [13.2, 37.1, 2, "32% H 1s, 24% O 2p"], [14.6, 36.0, 2, "38% C 2p, 27% O 2p"], [14.9, 31.7, 2, "51% C 2p, 26% H 1s"], [15.7, 33.1, 2, "29% O 2p, 24% In 5s"], [21.4, 49.1, 2, "33% C 2s, 32% H 1s"], [24.9, 118.5, 10, "97% In 4d"], [29.7, 70.1, 2, "63% O 2s"], [85.3, 89.9, 6, "100% In 4p", "DFT's"], [128.5, 60.5, 2, "99% In 4s", "DFT's"], [280.2, 435.6, 2, "99% C 1s", "DFT's"], [521.9, 793.9, 2, "100% O 1s", "DFT's"]], "BEB_cross_section_Å²": {"10 eV": 0.0125, "12 eV": 0.482, "15 eV": 1.54, "20 eV": 3.71, "30 eV": 6.73, "50 eV": 9.46, "70 eV": 10.2, "100 eV": 10.1, "200 eV": 8.33, "500 eV": 5.12, "1000 eV": 3.18}, "its_peak": {"eV": 80, "Å²": 10.2}, "BEB_rate_coefficient_for_Maxwellian_electrons_m³_per_s": {"kT = 2 eV": 2.6e-16, "kT = 3 eV": 2.1e-15, "kT = 5 eV": 1.3e-14, "kT = 10 eV": 6.9e-14}, "agreement": "Its first level, at 9.86 eV, is 3% above ωB97M-V's vertical ionisation energy. Its peak is 10% above that on Hartree–Fock's levels, and its rate at kT = 3 eV is 17% above theirs."}, "in_ωB97M-V": {"dipole_moment_D": 1.67, "mean_polarisability_Å³": 8.2}, "atoms_in_ωB97X-D3(BJ)_Å": "In 0.000 0.000 0.000; H -0.743 1.167 -1.005; H 1.067 0.065 1.321; C -1.374 -2.157 -1.544; O -0.501 -1.857 -0.483; H -2.242 -2.716 -1.174; H -0.866 -2.782 -2.289; H -1.752 -1.263 -2.064", "run_times": ["ωB97X-D3(BJ) relaxations of a neutral species, with its vibrations, and its single points in four functionals and with spin–orbit coupling, and its ions at that structure, its Hartree–Fock orbitals and its dipole in small fields, in PySCF (8 atoms): 326 s on 4 vCPUs (AMD EPYC).", "ωB97X-D3(BJ) single points of a neutral and its cation, with the neutral's Hartree–Fock orbitals and G0W0 levels, in PySCF (8 atoms): 29 s on 4 vCPUs (Intel Xeon)."]}